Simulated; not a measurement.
{"formula": "Be5Te3Se2", "space_group": "I-4m2", "property": "point defect", "of": {"defect": "I on Te's site", "site": ["Te", "4f", 0, 0.5, 0.6437]}, "method": {"name": "r²SCAN supercell at one k-point, searched from several starting structures in PBEsol, corrected for its size, and set against HSE06's band edges", "program": "VASP 6.6.1, with our DFT code for the band edges and the permittivity, and pydefect 0.10.1 for the correction"}, "notes": ["Charges from +1 to −1 were calculated, in a supercell of 90 atoms whose images lie 11.6 Å apart. There, at one mean-value k-point, away from Γ, VASP relaxed twelve defect structures with PBEsol, and then, with r²SCAN, the best at each charge that the defect held. A relaxation stops, often at its first step in the second functional, once it is predicted to gain under 4 meV more in the first or 8 meV in the second, and that gain is counted. One that runs out of steps may have up to 50 meV left. The size correction (after Kumagai and Oba) uses a static permittivity of 8.0 to 8.2 by axis. Of two sites it is on the one that is lowest at a charge of +1, by 0.02 eV in PBEsol. Its other charges were started only there, and on another site its levels may differ.", "The remaining notes are on the crystal's structure and ground state.", "The gap in r²SCAN is typically 20 to 30% too narrow, by our tests.", "With spin–orbit coupling a gap in r²SCAN is usually too narrow, so it needn't be nearer the real one than the gap without."], "caution": "Some of these results are doubtful; see the notes after them.", "structure": {"cell": {"a": 3.871, "c": 27.197}, "sites": [["Be", "2a", 0, 0, 0], ["Be", "4e", 0, 0, 0.1968], ["Be", "4e", 0, 0, 0.4098], ["Te", "2c", 0, 0.5, 0.25], ["Te", "4f", 0, 0.5, 0.6437], ["Se", "4f", 0, 0.5, 0.0451]], "relaxed_in": "r²SCAN", "starting_structure": "a calculated one, made by putting other elements into a structure from the Materials Project or the Crystallography Open Database and relaxing it with the learned potential PET-OMat"}, "values": {"host_band_gap_eV": 2.66, "stable_charges": [1, -1], "transition_levels": [{"charges": "+1/-1", "above_valence_band_eV": 2.27, "below_conduction_band_eV": 0.38}], "formation_energy_with_fermi_level_at_valence_band_top_eV": {"+1": -0.07, "-1": 4.47}, "formation_energy_with_fermi_level_in_mid_gap_eV": 1.26, "growth_for_these_energies": {"favours_the_defect": "most", "chemical_potentials_from_elements_at_0_K_eV": {"I": -1.06, "Te": -0.93}, "in_equilibrium_with": ["the phases into which the crystal would decompose, in its place", "elemental Be", "I₂ gas at 1000 K and 1 bar", "solid BeTe from the Materials Project"]}}, "ground_state": {"method": "r²SCAN", "program": "our DFT code", "energy_above_hull_meV_per_atom": 34, "magnetic_order": "none"}, "notes_on_the_results": {"notes": ["Aligned by the mean electrostatic potential, HSE06's valence-band top lies 0.30 eV below r²SCAN's, and its conduction-band bottom 0.03 eV above r²SCAN's, whose gap is 2.33 eV with the supercell's settings. These values leave out spin–orbit coupling, which narrows the ground state's gap by 0.27 eV. Unless it is said below, a deep level stays put while those edges move, so its depth changes by that edge's shift.", "The level (+1/−1) takes more than one electron at once (negative U), and there the charge 0 lies 0.30 eV higher by a hydrogen-like estimate.", "At a charge of +1, it has 4 Be at 2.56 Å, where Te had 4 Be at 2.42 Å. At a charge of −1, it has 3 Be at 2.47 to 2.53 Å, where Te had 4 Be at 2.42 Å (of which 1 Be is now 3.44 Å away), and 4 Be atoms have moved 0.8 to 1.0 Å off their sites.", "These energies put the crystal 34 meV per atom above its competing phases of other formulas, so it is taken as level with them, which narrows the chemical potentials' range or fixes them.", "At a charge of −1 the extra electrons spread widely from each of the search's usual starting structures that settled in PBEsol, whose conduction band lies too low. So four distorted starting structures were relaxed again at a k-point where that band lies 0.13 eV higher. The lowest structure that kept those electrons localised was relaxed in r²SCAN at the usual k-point, and kept them there too.", "I₂ is taken as no richer than at 1000 K and 1 bar, and all else is at 0 K. With the Fermi level less than 0.07 eV above the valence-band top its energy is below zero, so it would form until it had pushed the Fermi level back.", "Only the nearest neighbours are listed, so longer bonds may be left out. HSE06 often makes so wide a gap too narrow, by a few tenths of an eV or, in the widest, by over 2 eV, so levels may lie further from one edge or both than is given, and one just inside the true gap may be missed. The edges' error also passes into the formation energies of charged states, and of those with a shallow or localised carrier."], "on_the_method": {"known_error": "Twenty donors' levels were 0.15 eV from measured ones on average, but the seven deeper than 0.1 eV were 0.4 off and the worst 1.4; formation energies were 0.5 eV off for Schottky and Frenkel pairs, nearly all in halides, and a like calculation of neutral oxygen vacancies was 0.8 eV off."}}, "run_times": {"this_property": ["Our DFT code, r²SCAN single point (10 atoms, 49 k-points): 9 s on 4 vCPUs (AMD EPYC).", "Our DFT code, HSE06 single point with band energies (10 atoms, 49 k-points, bands at 3 k-points): 67 s on 16 vCPUs (AMD EPYC).", "Our DFT code, r²SCAN single point with band energies (10 atoms, 144 k-points, bands at 4 k-points): 11 s on 4 vCPUs (AMD EPYC).", "Our DFT code, r²SCAN DFPT Γ-point phonons, permittivity and Born charges with their ground state (10 atoms, 81 k-points, further k-points of its own for the field's response): 34 s on 16 vCPUs (AMD EPYC).", "pydefect, finite-size charge corrections, 12 runs: 2 to 3 s each on 4 vCPUs, summing to 29 s.", "Its runs, timed or not, include those on the perfect crystal, and any on an element, but not those behind its hull of competing phases."]}}